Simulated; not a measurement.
{"formula": "Sr2ZnAsP", "space_group": "Cmc2_1", "property": "band gap under pressure", "method": {"name": "r²SCAN+rVV10, from cells of slightly less and more volume with the shape and atoms relaxed, at 0 K", "program": "dft", "known_error": "In our tests of r²SCAN on nine mostly stiff crystals without moments, the gap's dE/d ln V was on average 1.0 eV from the measured one and its dE/dP 7 meV per GPa, though a soft crystal's error per GPa can be many times that."}, "caution": "The crystal's structure or ground state is in some doubt; see the notes after the results.", "structure": {"cell": {"a": 4.272, "b": 16.475, "c": 7.34}, "sites": [["Sr", "4a", 0, 0.0316, 0], ["Sr", "4a", 0, 0.2026, 0.3164], ["Zn", "4a", 0, 0.4063, 0.1376], ["As", "4a", 0, 0.1667, 0.7267], ["P", "4a", 0, 0.4394, 0.7967]], "relaxed_in": "r²SCAN+rVV10", "starting_structure": "a calculated one from the Open Quantum Materials Database"}, "values": {"gap_slope_with_pressure_meV_per_GPa": null, "gap_slope_with_log_volume_eV": null, "least_direct_gap_slope_with_log_volume_eV": null, "hydrostatic_bulk_modulus_GPa": null}, "ground_state": {"method": "r²SCAN+rVV10", "program": "dft", "energy_above_hull_meV_per_atom": 9, "band_gap_eV": 1.09, "magnetic_order": "none"}, "notes_on_the_results": {"notes": ["Under pressure the cell's shape doesn't follow smoothly, so the numbers that follow may be far off, and don't count as results. With 2% less and more volume (steps of 0.02 in ln V), and the shape and atoms relaxed, the pressure changes by +1.49 and −2.06 GPa, which is a bulk modulus of 88.8 GPa. Each 1% of volume changes a by 0.57%, b by −0.85% and c by 1.28%. The r²SCAN+rVV10 gap changes by +8 meV when squeezed and by −19 meV when stretched. Those make no single slope. The squeezed side alone gives a dE/d ln V of −0.38 eV and the stretched side −0.97, and neither counts as a result. The least direct gap changes by +8 meV when squeezed and by −19 meV when stretched. Those make no single slope. The squeezed side alone gives a dE/d ln V of −0.38 eV and the stretched side −0.97, and neither counts as a result.", "The remaining notes are on the crystal's structure and ground state.", "Another structure of this formula, one from OQMD in space group Cmc2_1 too but with its atoms arranged differently, lies 9 meV per atom below the crystal.", "At its size, the gap in r²SCAN+rVV10 is typically 20 to 40% too narrow, by our tests, and can be under half the real one."]}, "run_times": {"this_property": ["r²SCAN+rVV10 relaxation in a fixed cell, 8 runs (10 atoms, 160 k-points): from 19 s (3 steps) to 58 s (5 steps) on 16 vCPUs (Intel Xeon), summing to 4.8 min.", "r²SCAN+rVV10 single point with band energies, 3 runs (10 atoms, 40 k-points, bands at 26 k-points): 18 to 19 s each on 4 vCPUs (Intel Xeon), summing to 56 s.", "Together these used 81 vCPU-minutes."]}}